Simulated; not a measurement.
{"formula": "MoO2F2", "space_group": "Pmc2_1", "property": "spin–orbit splittings at the band edges", "method": {"name": "r²SCAN with spin–orbit coupling", "program": "dft", "known_error": "In our tests on 11 semiconductors with no atom heavier than tellurium, r²SCAN's split-off energies were typically 5% under the measured ones (in Carrier and Wei, arXiv:cond-mat/0403409), while its gaps are usually too narrow, and its spin splittings have had only one test against measurement (Sakano et al., arXiv:1205.3005)."}, "notes": ["The bands, and so the gap, were made self-consistent with spin–orbit coupling, with no atom moved.", "Coordinates of k are in the reciprocal axes of the conventional cell.", "The remaining notes are on the crystal's structure and ground state.", "In a wide-gap oxide of Ti, V, Nb, Ta, Mo or W, the gap in r²SCAN+rVV10 is typically 0 to 15% below the measured edge of absorption, by our tests."], "caution": "The crystal's structure or ground state is in some doubt; see the notes after the results.", "values": {"r²SCAN_gap_without_the_coupling_eV": 3.05, "r²SCAN_gap_with_the_coupling_eV": 3.02, "valence_top_at": "zone-boundary point k = (0.5, 0.5, 0)", "conduction_bottom_at": "near k = (0, 0.08, 0)", "valence_spin_splitting_meV": 0, "valence_spin_splitting_coefficient_α_eV_Å": "under 0.05", "conduction_spin_splitting_meV": 54, "conduction_spin_splitting_coefficient_α_eV_Å": 0.24}, "structure": {"cell": {"a": 6.38, "b": 3.944, "c": 7.793}, "sites": [["Mo", "2a", 0, 0.0614, 0], ["O", "2a", 0, 0.0063, 0.219], ["O", "2a", 0, 0.4935, 0.9765], ["F", "4c", 0.278, 0.0289, 0.4558]], "relaxed_in": "r²SCAN+rVV10", "starting_structure": "a calculated one from the Alexandria database"}, "ground_state": {"method": "r²SCAN+rVV10", "program": "dft", "energy_above_hull_meV_per_atom": 61, "magnetic_order": "none"}, "notes_on_the_results": {"notes": ["Without the coupling, neither edge is a threefold level that lies clear of the other bands, so no split-off energy is given.", "Spins at the valence edge: the band's two branches lie within 1 meV of each other. Near the zone-boundary point k = (0.5, 0.5, 0) they have no splitting that is linear in k, or one with a coefficient under 0.05 eV Å. The fit gives about 0.006, which is too small to be resolved here.", "Spins at the conduction edge: the band's two branches lie 54 meV apart. The edge lies 0.133 Å⁻¹ from Γ, where time reversal makes them meet, and 25 meV lower than the band there. Near Γ they part by 2αk, with a linear coefficient α of 0.24 eV Å along [0 1 0] and next to nothing across it. The spins keep mostly to one axis, along [1 0 0]. Their component along it makes up 100% of their squared length, with each direction of k weighted by its splitting squared. Rashba's pattern makes up 50% of the spins' squared length, with the same weights.", "The remaining notes are on the crystal's structure and ground state.", "The crystal lies 61 meV per atom above another structure of this formula, one from Alexandria in space group Cmcm."]}, "run_times": {"this_property": ["r²SCAN single point, 2 runs (10 atoms): 8 s (54 k-points) and 14 s (200 k-points) on 4 vCPUs (AMD EPYC).", "r²SCAN single point with band energies, 3 runs (10 atoms, 54 k-points): from 9 s (bands at 18 k-points) to 20 s (bands at 87 k-points) on 4 vCPUs (AMD EPYC), summing to 38 s.", "r²SCAN+SOC single point with band energies (10 atoms, 54 k-points, with a search for the band edges over many further k-points): 28 s on 16 vCPUs (AMD EPYC).", "Together these used 11 vCPU-minutes."]}}